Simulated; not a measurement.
{"formula": "W3Al2GeSi3", "space_group": "C2", "property": "orbital make-up of the electronic states", "method": {"name": "r²SCAN, with Löwdin's projections of the states", "program": "our DFT code", "known_error": "In our tests on 61 crystals, our DFT code and VASP agreed within 0.05 eV on a centre and 1 point on a share nine times in ten, but another choice of orbitals often changes a share by 10 to 60% of itself, and typically moves a centre by 0.1 eV, or by 0.3 for an early metal's d and 0.7 for a metal's p."}, "notes": ["Our DFT code projects the states on free atoms' orbitals, made orthogonal by Löwdin's method, and our own script averages over energy, so counts and shares are approximate.", "A shell's centre is the mean energy of the middle 80% of its filled states, over all its element's atoms, and its marks are the means around their 10% and 90% points. Its count includes its share of the bonds, so a formally empty shell has one too.", "Energies are from the Fermi level, and states are counted down to −17 eV. A shell may have gaps between its marks, so its centre is a mean and needn't be a level. Weight in a distant band can pull a mark far out, and the centre too.", "Densities of states are of both spins, and are converged to about 5%, except beside narrow peaks and in dips. Those at the Fermi level are averaged over about 0.1 eV, so beside a steep edge they take in its tail.", "The rest of the states lies in shells that aren't named, such as most elements' outer s, or in no orbital, as between the atoms. Most metals' empty p shells aren't projected on, so their neighbours' counts and shares take in part of that weight.", "These states are calculated without spin–orbit coupling, which would split W 5d."], "structure": {"cell": {"a": 4.72, "b": 8.193, "c": 6.591, "beta": 90.09}, "sites": [["W", "2a", 0, 0, 0], ["W", "4c", 0.2479, 0.2476, 0.673], ["Al", "4c", 0.2424, 0.4161, 0.3361], ["Ge", "2a", 0, 0.6596, 0], ["Si", "2a", 0, 0.3412, 0], ["Si", "4c", 0.2517, 0.0802, 0.3379]], "relaxed_in": "r²SCAN", "starting_structure": "a calculated one, made by putting other elements into a structure from the Materials Project or the Crystallography Open Database and relaxing it with the learned potential PET-OMat"}, "values": {"filled_shells": {"W 5d": {"electrons_per_atom": 5.4, "centre_eV": -2.82, "lower_mark_eV": -6.7, "upper_mark_eV": -0.7}, "Al 3p": {"electrons_per_atom": 2.1, "centre_eV": -4.72, "lower_mark_eV": -10.7, "upper_mark_eV": -1.5}, "Ge 4s": {"electrons_per_atom": 1.3, "centre_eV": -9.42, "lower_mark_eV": -12.7, "upper_mark_eV": -3.4}, "Ge 4p": {"electrons_per_atom": 2.7, "centre_eV": -4.91, "lower_mark_eV": -9.8, "upper_mark_eV": -1.8}, "Si 3p": {"electrons_per_atom": 2.7, "centre_eV": -4.46, "lower_mark_eV": -9.0, "upper_mark_eV": -1.7}}, "states_at_the_fermi_level_per_eV_per_atom": 0.4, "mean_states_per_eV_per_atom_in_ranges_from_the_fermi_level": {"−1.5 to 0 eV": 0.36, "−0.3 to 0 eV": 0.52, "0 to 0.3 eV": 0.29, "0 to 1.5 eV": 0.15}, "shares_at_the_fermi_level_percent": {"W 5d": 78, "Si 3p": 7, "Al 3p": 6, "Ge 4p": 3, "the rest": 7}, "states_at_the_fermi_level_per_eV_per_atom_of_its_element": {"W 5d": 0.93, "Al 3p": 0.1, "Ge 4s": 0.015, "Ge 4p": 0.11, "Si 3p": 0.081}}, "ground_state": {"method": "r²SCAN", "program": "our DFT code", "energy_above_hull_meV_per_atom": 34, "magnetic_order": "none"}, "notes_on_the_results": {"notes": ["Within 1.5 eV of the Fermi level the density of states, per eV and atom and averaged over about 0.1 eV, is highest (0.66) at the lower end of that range. Within 1.5 eV of the Fermi level it is lowest (0.003) at +1.25 eV."]}, "run_times": {"this_property": ["Our DFT code, r²SCAN single point with density of states (9 atoms, 486 k-points, 2,560-point k-mesh for the density of states): 53 s on 16 vCPUs (AMD EPYC)."]}}